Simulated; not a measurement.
{"what": "the Si 2p and O 1s XPS lines at a defect", "defect": "a vacancy of O", "place": "2.7 Å into the amorphous SiO₂ from interface 2, the first interface of SiO₂ with HfO₂", "stack": "HfO₂/SiO₂ on Si(001)", "series": ["XPS lines: the O vacancy in a stack of HfO₂/SiO₂ on Si(001), by its depth at interface 2, the first interface of SiO₂ with HfO₂"], "model": "The clean cell has 289 atoms and is 10.9 × 10.9 Å in the plane. It repeats 16 Å of Si, 6 Å of amorphous SiO₂, 10 Å of amorphous HfO₂ and 6 Å of amorphous SiO₂, with no vacuum. The cell is a periodic stack of 16 Å of Si(001), at its own r²SCAN lattice in the plane, and 10 Å of amorphous HfO₂, of about 9.5 g/cm³, with 6 Å of amorphous SiO₂ between them on each side. The channel's two faces have 24 Si–O and 4 Si–H bonds, and 2 Si–Si between their own atoms. The film has just enough oxygen to close every shell. The learned potentials NEP89 and PET-MAD melted the film and cooled it over about 160 ps, with restraints that kept the faces' chosen bonds, the layers and a small dipole, and kept it from crystallising. It was chosen from several such quenches for a clean gap and a weak field in the channel, in r²SCAN. r²SCAN made and undid 24 defects in it, to let it settle, and relaxed its atoms and its period. A real interface has many local structures, and this is only one model.", "method": "XPS binding energies by ΔSCF in VASP 6.6.1, with plane waves to 420 eV and PAW potentials, in the screened hybrid HSE06, the meta-GGA r²SCAN and the GGA PBEsol, each self-consistent. A binding energy is the total energy with one core electron taken from one atom, less the ground state's, with the atoms held. The valence electrons relax about the hole. The hole is spherical and has no spin, and the other core electrons are frozen, so there are no multiplets, spin–orbit splittings, satellites or widths. The structures were relaxed beforehand in our DFT code's HSE06. The runs have the one k-point (¼, ¼, ¼). The electron leaves the cell, and the hole's periodic images are removed by this study's own solution of Komsa and Pasquarello's model, with the layers' calculated optical permittivities. That leaves a lone hole at its nearest interface, with the thick layer on each side going on for ever, and with any layer of under 8.5 Å between them as it is. No layer has free carriers. The defect has the lowest form that a search found near its site, from starts that were built by rule or proposed by learned potentials. It's named as it was built, and its bonds show what it became. Only a few of the added and near atoms have a hole. Most near ones were picked for a bond to an added atom or for the largest change of their potential in our DFT code, so they aren't typical. Each charge has the spin that a search for lower electronic states found in our DFT code, and keeps it with the hole. Of the charges that stayed at the defect, those given are up to three that HSE06 has lowest as the Fermi level crosses the gap of Si, with the one at its top, and the neutral one of a bare O vacancy. None under −4 was tried, and those over +4 only for some impurities and added protons. The defect's own images are removed by that model too, with static permittivities, and its cell is lined up with the clean stack at the far atoms. The PAW files are H, Hf_sv_GW, O and Si_GW. VASP's warning from BRMIX comes once, as a charged cell's run starts from neutral atoms' densities, and is harmless there. Where mixing didn't settle, a run went on by direct minimisation, and any error from FEXCP is that first try's.", "known_errors": "Against measurements, this study's HSE06 values (r²SCAN's at metals) were off on average by 0.32 eV (28.4%) in 55 shifts of atoms at interfaces or defects (with the right sign in 50 of the 51 of 0.3 eV or more), 0.33 eV (12.1%) in 16 shifts between layers (with the right sign in 16 of the 16 of 0.3 eV or more) and 0.42 eV (42% of a typical shift of 1 eV) in 38 lines counted from another element's or from a metal's Fermi level. Our marks are 25% with nine right signs in ten for each of the first two groups, and 0.5 eV for the third. By those, the first misses. Without GeO₂'s values, whose miss led us to change Ge's PAW file, the first group was 0.29 eV (26.6%) off, and the first misses. 49 more measured values have no calculated one. A measured peak's assignment to a bonding is itself often inferred, and some were measured on another shell, as Ga's and Ge's 3d. Of the shifts in the first two groups, Si's 36 were 0.20 eV (10.8%) off; O's 12 were 0.50 eV (32.1%) off. As a test of the frozen core, HSE06's shifts between gas molecules were set against all-electron ΔSCF in PySCF: Si 2p was, on average over 5 shifts, 0.26 eV (12%) too large; O 1s was, on average over 15 shifts, 0.02 eV (1%) off. In r²SCAN, a cell of twice the area moved six shifts in three clean stacks by up to 0.04 eV (4% of a shift of 1 eV), and a 4 × 4 mesh of k-points by up to 0.01. A shift between two layers includes this model's interface dipole. Its error can only be judged from the band offsets, which have the functional's own error too. In our DFT code's HSE06 its barrier for holes from Si into amorphous SiO₂, as a mean over its interfaces, is 0.61 eV (14%) under the median of 4 laboratories' measurements. In our DFT code's HSE06 its barrier for holes from amorphous HfO₂ into amorphous SiO₂, as a mean over its interfaces, is 0.54 eV (53%) under the median of 2 laboratories' measurements. Over this study's defects the size checks average 0.02, 0.03 and 0.07 eV at charges 0, ±1 and ±2 (about 9, 3 and 6% of the initial-state changes), though far-reaching forms have none. At ±3 and ±4, where few have one, the correction for the defect's images averages 0.4 eV (25%). No higher charge has one, so those are the least sure. ", "notes": ["A hole and its periodic images can pull an empty level under the filled ones, and the lowest state then has electrons in that level, which sudden photoemission need not put there. Where that happened or was likely, or the run didn't settle, the value is instead that of the state which direct minimisation reaches from the ground state's orbitals, with no empty bands, of which VASP warns. That is so in PBEsol for O212 in the clean stack and O142 in the clean stack, and in r²SCAN and PBEsol for O247 in the clean stack."], "conventions": "A shift is positive where the binding energy is higher, and counts from a layer's mean line in the clean stack: Si 2p from that of the Si and O 1s from that of the amorphous SiO₂ between interfaces 1 and 2. A mean line is that of the layer's regular inner atoms, with their mean initial state and the mean screening of up to three of them. A shift's initial-state part is that of the core's Kohn–Sham level in the ground state, and its final-state part is the rest, which comes from how the hole is screened. Each binding energy is calculated as a difference from the same line in a gas, and put on an absolute scale by the measured Si 2p at 107.3 eV in SiH₄ (as given in Ozaki, arXiv:1607.05544, 2016) and O 1s at 539.9 eV in H₂O (as given in Huang, J. Chem. Theory Comput., 20, 7990, 2024). A shift uses no measured value. The valence edge of Si is its bulk's, at the layer's middle in the clean stack, in each functional's own bands, and a crystal's includes spin–orbit coupling. Its distance from this cell's last filled level is our DFT code's, with r²SCAN's for PBEsol. A measurement from the Fermi level is higher by that level's height over the edge. An IAO charge is an atom's charge in our DFT code's intrinsic atomic orbitals, in HSE06, without the hole. Atoms keep their numbers in the clean stack. A depth counts from the plane that divides two layers, which an interface's own atoms can lie on either side of. Interface 1 is the upper (001) face of Si under SiO₂. Interface 2 is the first interface of SiO₂ with HfO₂. Interface 3 is the second interface of SiO₂ with HfO₂. Interface 4 is the lower (001) face of Si under SiO₂. Added atoms follow the last. A change is an atom's binding energy with the defect, less its own in the clean stack. Places in Å count from the defect's centre, with z across the layers. A size check is what a cell of twice the area, relaxed again, would add to a line's initial-state part, going by the potential at that atom in our DFT code's HSE06. The values don't include it.", "mean_lines_of_the_clean_stack": [{"line": "Si 2p", "layer": "Si", "inner_atoms": 64, "of_which_a_hole_counts_in_the_mean": 1, "shift_eV": "the zero", "Si 2p binding energy from the valence edge of Si, eV": {"HSE06": 99.13, "r²SCAN": 99.28, "PBEsol": 99.59}, "standard_deviation_of_their_initial_state_shifts_in_PBEsol_eV": 0.07, "slope_of_the_layer's_initial_state_shifts_along_z_in_PBEsol_eV_per_nm": 0.03, "part of the line that is screening by the other layers, in the continuum model, eV": 0.02}, {"line": "Si 2p", "layer": "amorphous SiO₂ between interfaces 1 and 2", "inner_atoms": 9, "of_which_a_hole_counts_in_the_mean": 3, "shift_eV": {"HSE06": 3.74, "r²SCAN": 3.83, "PBEsol": 3.45}, "Si 2p binding energy from the valence edge of Si, eV": {"HSE06": 102.87, "r²SCAN": 103.11, "PBEsol": 103.04}, "standard_deviation_of_their_initial_state_shifts_in_PBEsol_eV": 0.21, "slope_of_the_layer's_initial_state_shifts_along_z_in_PBEsol_eV_per_nm": -0.34, "part of the line that is screening by the other layers, in the continuum model, eV": -0.54}, {"line": "O 1s", "layer": "amorphous SiO₂ between interfaces 1 and 2", "inner_atoms": 14, "of_which_a_hole_counts_in_the_mean": 3, "shift_eV": "the zero", "O 1s binding energy from the valence edge of Si, eV": {"HSE06": 531.96, "r²SCAN": 532.28, "PBEsol": 532.44}, "standard_deviation_of_their_initial_state_shifts_in_PBEsol_eV": 0.16, "slope_of_the_layer's_initial_state_shifts_along_z_in_PBEsol_eV_per_nm": -0.34, "part of the line that is screening by the other layers, in the continuum model, eV": -0.54}, {"line": "O 1s", "layer": "amorphous HfO₂", "inner_atoms": 27, "of_which_a_hole_counts_in_the_mean": 3, "shift_eV": {"HSE06": -1.33, "r²SCAN": -1.4, "PBEsol": -1.32}, "O 1s binding energy from the valence edge of Si, eV": {"HSE06": 530.63, "r²SCAN": 530.88, "PBEsol": 531.12}, "standard_deviation_of_their_initial_state_shifts_in_PBEsol_eV": 0.23, "slope_of_the_layer's_initial_state_shifts_along_z_in_PBEsol_eV_per_nm": 0.02, "part of the line that is screening by the other layers, in the continuum model, eV": 0.01}, {"line": "Si 2p", "layer": "amorphous SiO₂ between interfaces 3 and 4", "inner_atoms": 8, "of_which_a_hole_counts_in_the_mean": 3, "shift_eV": {"HSE06": 3.92, "r²SCAN": 4.01, "PBEsol": 3.61}, "Si 2p binding energy from the valence edge of Si, eV": {"HSE06": 103.06, "r²SCAN": 103.29, "PBEsol": 103.2}, "standard_deviation_of_their_initial_state_shifts_in_PBEsol_eV": 0.54, "slope_of_the_layer's_initial_state_shifts_along_z_in_PBEsol_eV_per_nm": -0.11, "part of the line that is screening by the other layers, in the continuum model, eV": -0.56}, {"line": "O 1s", "layer": "amorphous SiO₂ between interfaces 3 and 4", "inner_atoms": 16, "of_which_a_hole_counts_in_the_mean": 3, "shift_eV": {"HSE06": 0.06, "r²SCAN": 0.05, "PBEsol": 0.03}, "O 1s binding energy from the valence edge of Si, eV": {"HSE06": 532.02, "r²SCAN": 532.33, "PBEsol": 532.47}, "standard_deviation_of_their_initial_state_shifts_in_PBEsol_eV": 0.33, "slope_of_the_layer's_initial_state_shifts_along_z_in_PBEsol_eV_per_nm": -0.11, "part of the line that is screening by the other layers, in the continuum model, eV": -0.53}], "the_same_atoms_in_the_clean_stack": [{"atom": "Si282", "place": "1.2 Å into the amorphous SiO₂ from interface 2", "bonds_angstrom": {"O190": 1.606, "O169": 1.621, "O139": 1.63, "O127": 1.634}, "iao_charge": 1.77, "Si 2p shift, eV": {"HSE06": 3.52, "r²SCAN": 3.59, "PBEsol": 3.21}, "parts_of_PBEsol's_shift_eV": {"initial_state": 1.26, "final_state": 1.95}}, {"atom": "Si160", "place": "2.4 Å into the amorphous SiO₂ from interface 1", "bonds_angstrom": {"O106": 1.606, "O220": 1.614, "O169": 1.62, "O236": 1.63}, "iao_charge": 1.84, "Si 2p shift, eV": {"HSE06": 3.75, "r²SCAN": 3.84, "PBEsol": 3.46}, "parts_of_PBEsol's_shift_eV": {"initial_state": 1.46, "final_state": 2.0}}, {"atom": "O127", "place": "0.6 Å into the amorphous SiO₂ from interface 2", "bonds_angstrom": {"Si271": 1.598, "Si282": 1.634}, "bond_angles_degrees": [134], "iao_charge": -0.9, "O 1s shift, eV": {"HSE06": 0.16, "r²SCAN": 0.14, "PBEsol": 0.11}, "parts_of_PBEsol's_shift_eV": {"initial_state": 0.1, "final_state": 0.01}}], "with_the_defect": [{"charge": "0", "net_spin_moment_mu_B": 0, "Fermi levels at which our DFT code's HSE06 has it lowest of the charges that stayed at the defect, in eV over the valence edge of Si where that layer comes nearest, in a gap of 1.13 eV": [0.0, 1.13], "place": "2.7 Å into the amorphous SiO₂ from interface 2", "new_bonds_angstrom": {"Si160–Si282": 2.41}, "atoms_with_a_hole": [{"atom": "Si282", "which": "1.4 Å from the defect's centre", "place": "1.4 Å into the amorphous SiO₂ from interface 2", "bonds_angstrom": {"O190": 1.63, "O139": 1.647, "O127": 1.651, "Si160": 2.406}, "iao_charge": 1.32, "Si 2p shift, eV": {"HSE06": 2.84, "r²SCAN": 2.87, "PBEsol": 2.59}, "parts_of_PBEsol's_shift_eV": {"initial_state": 1.08, "final_state": 1.51}, "change_eV": {"HSE06": -0.68, "r²SCAN": -0.72, "PBEsol": -0.63}, "parts_of_PBEsol's_change_eV": {"initial_state": -0.18, "final_state": -0.45}, "size_check_eV": 0.03}, {"atom": "Si160", "which": "1.3 Å from the defect's centre", "place": "2.7 Å into the amorphous SiO₂ from interface 1", "bonds_angstrom": {"O220": 1.628, "O106": 1.635, "O236": 1.647, "Si282": 2.406}, "iao_charge": 1.39, "Si 2p shift, eV": {"HSE06": 3.17, "r²SCAN": 3.2, "PBEsol": 2.89}, "parts_of_PBEsol's_shift_eV": {"initial_state": 1.38, "final_state": 1.51}, "change_eV": {"HSE06": -0.58, "r²SCAN": -0.64, "PBEsol": -0.56}, "parts_of_PBEsol's_change_eV": {"initial_state": -0.08, "final_state": -0.48}, "size_check_eV": 0.02}, {"atom": "O127", "which": "2.7 Å from the defect's centre", "place": "0.6 Å into the amorphous SiO₂ from interface 2", "bonds_angstrom": {"Si271": 1.595, "Si282": 1.651}, "bond_angles_degrees": [136], "iao_charge": -0.9, "O 1s shift, eV": {"HSE06": -0.18, "r²SCAN": -0.2, "PBEsol": -0.2}, "parts_of_PBEsol's_shift_eV": {"initial_state": 0.0, "final_state": -0.2}, "change_eV": {"HSE06": -0.34, "r²SCAN": -0.34, "PBEsol": -0.31}, "parts_of_PBEsol's_change_eV": {"initial_state": -0.1, "final_state": -0.21}, "size_check_eV": 0.02}], "near_atoms_angstrom": {"Si160": [-0.46, -0.84, -0.9], "Si282": [0.36, -0.44, 1.32], "O139": [0.34, 1.09, 1.93], "O106": [-0.64, 0.04, -2.27], "O220": [0.73, -1.86, -1.35], "O236": [-2.0, -1.35, -0.59], "O127": [-0.7, -1.4, 2.15], "O190": [1.83, -1.0, 1.72], "O143": [-2.74, 0.21, 2.36], "Si251": [2.03, -2.81, -1.25], "Si271": [-2.1, -1.18, 2.89], "Hf140": [0.0, 3.24, 1.94], "Si95": [-0.04, 0.24, -3.79], "O242": [3.11, 2.19, 0.3], "O99": [1.2, 1.25, -3.51], "Si119": [-3.24, -2.14, -1.3], "O237": [3.43, -2.11, -0.77]}, "PBEsol's initial-state changes of the near atoms' lines, with no hole, eV": {"Si160 2p": -0.08, "Si282 2p": -0.18, "O139 1s": 0.06, "O106 1s": 0.05, "O220 1s": 0.04, "O236 1s": 0.02, "O127 1s": -0.1, "O190 1s": 0.04, "O143 1s": 0.0, "Si251 2p": -0.03, "Si271 2p": -0.04, "Hf140 4f": 0.04, "Si95 2p": 0.14, "O242 1s": 0.01, "O99 1s": -0.05, "Si119 2p": 0.03, "O237 1s": 0.02}}], "agreement_of_the_functionals_on_the_changes": {"margin": 0.1, "all methods": {"on_each_atom's_sign": {"agree": 3, "disagree": 0}, "on_each_pair's_order": {"agree": 2, "disagree": 0, "too_close_to_tell": 1}}, "r²SCAN against HSE06": {"on_each_atom's_sign": {"agree": 3, "disagree": 0}, "on_each_pair's_order": {"agree": 2, "disagree": 0, "too_close_to_tell": 1}, "mean_difference": -0.0333, "mean_absolute_difference_as_percent_of_the_mean_size": 6.2, "mean_absolute_difference_in_changes_between_atoms_as_percent_of_their_mean_size": 17.6}, "PBEsol against HSE06": {"on_each_atom's_sign": {"agree": 3, "disagree": 0}, "on_each_pair's_order": {"agree": 2, "disagree": 0, "too_close_to_tell": 1}, "mean_difference": 0.0333, "mean_absolute_difference_as_percent_of_the_mean_size": 6.2, "mean_absolute_difference_in_changes_between_atoms_as_percent_of_their_mean_size": 8.8}}, "median minutes for one hole on 32 CPUs, with each functional starting from the last one's orbitals": {"PBEsol": 8.8, "r²SCAN": 9.7, "HSE06": 66.8}, "run_times": ["single points of the ground state in VASP, in PBEsol, then r²SCAN, then HSE06, 2 runs (288 to 289 atoms): 3,543 to 4,822 s each on 32 vCPUs (AMD EPYC, Intel Xeon).", "single points with a core hole in VASP, in PBEsol, then r²SCAN, then HSE06, 22 runs (288 to 289 atoms): 2,633 to 15,198 s each on 32 vCPUs (AMD EPYC, Intel Xeon).", "single points with a core hole and no empty bands in VASP, from PBEsol's ground state, in PBEsol, 2 runs (289 atoms): 445 to 463 s each on 32 vCPUs (AMD EPYC).", "single points with a core hole and no empty bands in VASP, from PBEsol's ground state, in PBEsol, then r²SCAN (289 atoms): 1,082 s on 32 vCPUs (AMD EPYC)."]}